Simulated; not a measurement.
{"formula": "Ba4SiAs4", "space_group": "P-43n", "property": "spin–orbit splittings at the band edges", "method": {"name": "r²SCAN with spin–orbit coupling", "program": "dft", "known_error": "In our tests on 11 semiconductors with no atom heavier than tellurium, r²SCAN's split-off energies were typically 5% under the measured ones (in Carrier and Wei, arXiv:cond-mat/0403409), while its gaps are usually too narrow, and its spin splittings have had only one test against measurement (Sakano et al., arXiv:1205.3005)."}, "notes": ["The bands, and so the gap, were made self-consistent with spin–orbit coupling, with no atom moved.", "The remaining notes are on the crystal's structure and ground state.", "The gap in r²SCAN+rVV10 is typically 20 to 30% too narrow, by our tests."], "values": {"r²SCAN_gap_without_the_coupling_eV": 1.28, "r²SCAN_gap_with_the_coupling_eV": 1.23, "valence_top_at": "Γ", "conduction_bottom_at": "Γ", "valence_spin_splitting_meV": 0, "conduction_spin_splitting_meV": 0, "conduction_spin_splitting_coefficient_α_eV_Å": "under 0.05"}, "structure": {"cell": {"a": 13.325}, "sites": [["Ba", "8e", 0.145, 0.145, 0.145], ["Ba", "24i", 0.0949, 0.3551, 0.8678], ["Si", "2a", 0, 0, 0], ["Si", "6c", 0.25, 0.5, 0], ["As", "8e", 0.3961, 0.3961, 0.3961], ["As", "24i", 0.1029, 0.3483, 0.6115]], "relaxed_in": "r²SCAN+rVV10", "starting_structure": "a measured one from the Crystallography Open Database"}, "ground_state": {"method": "r²SCAN+rVV10", "program": "dft", "energy_above_hull_meV_per_atom": 0, "magnetic_order": "none"}, "notes_on_the_results": {"notes": ["Without the coupling, neither edge is a threefold level that lies clear of the other bands, so no split-off energy is given.", "Spins at the valence edge: the band's two branches lie within 1 meV of each other. At Γ the level is fourfold, or nearly, so no one linear coefficient describes it.", "Spins at the conduction edge: the band's two branches lie within 1 meV of each other. Near Γ they have no splitting that is linear in k, or one with a coefficient under 0.05 eV Å."]}, "run_times": {"this_property": ["r²SCAN single point (72 atoms, 4 k-points): 43 s on 4 vCPUs (AMD EPYC).", "r²SCAN single point (72 atoms, 3×3×3 k-mesh): 42 s on 16 vCPUs (AMD EPYC).", "r²SCAN single point with band energies, 3 runs (72 atoms, 4 k-points): from 34 s (bands at 7 k-points) to 71 s (bands at 11 k-points) on 16 vCPUs (AMD EPYC), summing to 2.8 min.", "r²SCAN+SOC single point with band energies (72 atoms, 4 k-points, with a search for the band edges over many further k-points): 23 min on 16 vCPUs (AMD EPYC).", "Together these used 7.2 vCPU-hours."]}}